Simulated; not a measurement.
{"formula": "Sr2CaAl2P4", "space_group": "C2/m", "property": "phonon spectrum", "method": {"name": "harmonic phonons by finite displacements in r²SCAN", "program": "The DFT code for the forces and phonopy 4.13 for the interpolation, with our own scripts for the force constants and sums", "known_error": "In our tests of r²SCAN on insulators without moments, the highest optical frequency at Γ, without any longitudinal shift, was typically 1.3% from the measured one (91 crystals) and the entropy at 298 K 1.2% (62), with nine in ten within about 6 and 4%, but one soft polar mode was 30% too low."}, "notes": ["The force constants are from frozen waves at 6 distinct wavevectors, on a superlattice that is at least 7 Å across.", "The LO–TO splitting is from Born charges and ε∞ found by perturbation theory with r²SCAN.", "The optical frequencies at Γ are without the shift of the longitudinal modes.", "On a superlattice under 10 Å across the displacements may be off by 5% or more, since it has few of the long waves on which they rest.", "The sums over the modes are given whether or not the crystal survives to each temperature, and leave out anharmonicity and thermal expansion.", "An instability between the calculated wavevectors could be missed, as could a weak one to a uniform strain.", "The Debye temperature is that of a Debye spectrum with the same mean frequency, and can lie far from the usual one, which rests on the sound waves.", "The dispersion's lines are in the reciprocal axes of the conventional cell, and run from Γ up to the wave that doubles the primitive cell. A point with * is interpolated, which is least sure for the lowest branches, and can make a real mode imaginary. At ζ = 0 the longitudinal modes have their shift for that direction. On a superlattice under 10 Å across, a low mode with * can be off by half or more, as one was in our test of HfVGe.", "Wavevectors q are in the reciprocal axes of the conventional cell."], "values": {"has_imaginary_modes": false, "highest_frequency_cm-1": 478, "optical_frequencies_at_gamma_cm-1": [72, 94, 95, 100, 130, 131, 158, 162, 166, 173, 194, 196, 219, 249, 251, 260, 282, 300, 310, 319, 319, 356, 442, 461], "highest_longitudinal_frequency_at_gamma_cm-1": 477, "frequencies_at_zone_boundary_cm-1": {"q = (0, 0, 1/2)": [50, 53, 68, 69, 87, 88, 119, 124, 128, 158, 161, 166, 172, 199, 207, 221, 247, 252, 266, 283, 302, 309, 318, 320, 369, 453, 467], "q = (1, 0, 0)": [56, 58, 62, 80, 97, 112, 113, 121, 127, 138, 153, 161, 183, 188, 211, 231, 250, 251, 261, 281, 309, 309, 318, 320, 372, 453, 478], "q = (1, 0, 1/2)": [63, 67, 67, 88, 91, 103, 108, 113, 132, 136, 153, 166, 176, 187, 216, 232, 242, 248, 269, 292, 301, 314, 319, 320, 377, 428, 472], "q = (1/2, 1/2, 0)": [77, 89, 91, 117, 117, 121, 142, 155, 160, 160, 174, 181, 208, 213, 219, 231, 256, 268, 279, 283, 286, 306, 308, 358, 362, 415, 436], "q = (1/2, 1/2, 1/2)": [79, 80, 92, 113, 119, 124, 145, 151, 158, 166, 172, 185, 206, 212, 225, 227, 250, 267, 279, 280, 287, 309, 309, 358, 358, 421, 428]}, "dispersion_cm-1": {"(ζ, 0, 0)": {"ζ = 0": [0, 0, 0, 72, 95, 96, 100, 130, 142, 158, 162, 167, 173, 196, 210, 219, 249, 260, 263, 282, 303, 310, 319, 319, 378, 461, 471], "ζ = 1/2*": [35, 36, 60, 70, 91, 104, 107, 126, 133, 138, 161, 179, 179, 185, 215, 220, 249, 257, 261, 281, 304, 311, 319, 320, 375, 456, 476], "ζ = 1": [56, 58, 62, 80, 97, 112, 113, 121, 127, 138, 153, 161, 183, 188, 211, 231, 250, 251, 261, 281, 309, 309, 318, 320, 372, 453, 478]}, "(0, ζ, 0)": {"ζ = 0": [0, 0, 0, 72, 94, 95, 111, 130, 131, 158, 162, 166, 173, 194, 196, 219, 251, 260, 269, 282, 300, 310, 319, 356, 382, 442, 461], "ζ = 1/2*": [77, 89, 92, 116, 118, 120, 146, 147, 157, 171, 176, 178, 207, 207, 225, 230, 255, 273, 274, 282, 287, 307, 307, 358, 362, 415, 436], "ζ = 1": [56, 58, 62, 80, 97, 112, 113, 121, 127, 138, 153, 161, 183, 188, 211, 231, 250, 251, 261, 281, 309, 309, 318, 320, 372, 453, 478]}, "(0, 0, ζ)": {"ζ = 0": [0, 0, 0, 72, 94, 95, 100, 130, 148, 158, 162, 173, 185, 196, 198, 219, 249, 260, 260, 282, 302, 310, 319, 319, 356, 461, 466], "ζ = 1/4*": [28, 31, 68, 71, 82, 94, 99, 122, 144, 158, 164, 174, 175, 196, 204, 220, 248, 255, 264, 282, 302, 309, 318, 320, 362, 457, 467], "ζ = 1/2": [50, 53, 68, 69, 87, 88, 119, 124, 128, 158, 161, 166, 172, 199, 207, 221, 247, 252, 266, 283, 302, 309, 318, 320, 369, 453, 467]}}, "density_of_states": {"bin_width_cm-1": 25, "percent_of_modes": [0, 1, 4, 10, 9, 7, 10, 6, 7, 7, 8, 7, 8, 1, 6, 1, 2, 4, 2, 0]}, "mean_frequency_cm-1": 217, "mean_frequency_by_element_cm-1": {"Sr": 102, "Ca": 191, "Al": 287, "P": 245}, "debye_temperature_of_the_mean_frequency_K": 416, "widest_gap_cm-1": 25, "branch_groups": [{"branches": 25, "range_cm-1": [0, 386], "kinetic_energy_percent": {"P": 45, "Sr": 24, "Al": 19, "Ca": 12}}, {"branches": 2, "range_cm-1": [411, 478], "kinetic_energy_percent": {"Al": 61, "P": 38}}], "zero_point_energy_meV_per_atom": 40.3, "vibrational_free_energy_meV_per_atom": {"50 K": 40, "100 K": 37, "200 K": 22, "298 K": -3, "600 K": -120, "1000 K": -335}, "vibrational_entropy_J_per_K_mol_atoms": {"50 K": 2.4, "100 K": 8.5, "200 K": 20.0, "298 K": 28.5, "600 K": 45.0, "1000 K": 57.5}, "isochoric_heat_capacity_J_per_K_mol_atoms": {"50 K": 5.2, "100 K": 12.8, "200 K": 20.0, "298 K": 22.4, "600 K": 24.3, "1000 K": 24.7}, "isochoric_specific_heat_at_298_K_J_per_g_K": 0.514, "mean_on_site_force_constant_N_per_m": {"Sr": 61, "Ca": 96, "Al": 151, "P": 123}, "rms_displacement_along_one_axis_at_298_K_Å": {"Sr": 0.104, "Ca": 0.093, "Al": 0.089, "P": 0.089}, "rms_displacement_along_one_axis_at_0_K_Å": {"Sr": 0.046, "Ca": 0.05, "Al": 0.052, "P": 0.051}, "rms_displacement_by_axis_at_298_K_Å": {"Sr": {"a": 0.104, "b": 0.103, "c": 0.107}, "Ca": {"a": 0.095, "b": 0.087, "c": 0.092}, "Al": {"a": 0.088, "b": 0.085, "c": 0.096}, "P": {"a": 0.092, "b": 0.087, "c": 0.09}}}, "structure": {"cell": {"a": 15.344, "b": 3.957, "c": 7.379, "beta": 110.17}, "sites": [["Sr", "4i", 0.1214, 0, 0.5407], ["Ca", "2a", 0, 0, 0], ["Al", "4i", 0.3286, 0, 0.0207], ["P", "4i", 0.2135, 0, 0.1871], ["P", "4i", 0.4729, 0, 0.2561]], "relaxed_in": "r²SCAN", "starting_structure": "a calculated one from the Alexandria database"}, "ground_state": {"method": "r²SCAN", "program": "dft", "energy_above_hull_meV_per_atom": 49, "magnetic_order": "none"}, "notes_on_the_results": {"notes": ["The zone's boundary is listed only where a wave doubles the cell. The softest mode there has 44% of its kinetic energy on Sr, 29% on P, 15% on Al and 12% on Ca, and moves the atoms mostly along b.", "The remaining notes are on the crystal's structure and ground state.", "At its size, the gap in r²SCAN is typically 20 to 40% too narrow, by our tests, and can be under half the real one."]}, "run_times": {"this_property": ["r²SCAN single point (9 atoms, 288 k-points): 27 s on 4 vCPUs (AMD EPYC).", "r²SCAN single point, 80 runs: from 11 s (9 atoms, 288 k-points) to 32 s (18 atoms, 144 k-points) on 16 vCPUs (AMD EPYC), summing to 29 min.", "r²SCAN DFPT permittivity and Born charges with their ground state (9 atoms, 135 k-points, 525-point k-mesh for the density and further k-points of its own for the field's response): 90 s on 16 vCPUs (AMD EPYC).", "phonopy, phonon spectrum and thermal properties from given force constants (9 atoms): 3 s on 4 vCPUs (AMD EPYC).", "phonopy, phonon density of states from given force constants (9 atoms): 2 s on 4 vCPUs (AMD EPYC).", "phonopy, phonon dispersion from given force constants (9 atoms): 1 s on 4 vCPUs (AMD EPYC).", "Together these used 8.1 vCPU-hours."]}}